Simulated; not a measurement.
{"formula": "SrNiCo2F8", "space_group": "P2/m", "property": "band gap and magnetic moments under pressure", "method": {"name": "r²SCAN+U (U = 2.4 eV on Ni and 2.3 eV on Co), from cells of slightly less and more volume with the shape and atoms relaxed, at 0 K", "program": "dft", "known_error": "In our tests of r²SCAN on nine mostly stiff crystals without moments, the gap's dE/d ln V was on average 1.0 eV from the measured one and its dE/dP 7 meV per GPa, though a soft crystal's error per GPa can be many times that, and those tests say nothing of a magnet's slopes."}, "notes": ["The remaining notes are on the crystal's structure and ground state.", "In our tests on five chlorides and bromides, the gap in r²SCAN with a U was up to 1.5 eV too narrow. We have tested no fluoride, whose gap may be several eV too narrow.", "r²SCAN+U can choose the wrong magnetic order, or give one to a crystal that really has none."], "caution": "Some of these results are doubtful; see the notes after them.", "values": {"gap_slope_with_pressure_meV_per_GPa": -13.2, "gap_slope_with_log_volume_eV": 0.82, "least_direct_gap_slope_with_log_volume_eV": 0.81, "log_moment_slope_with_log_volume": 0.02, "hydrostatic_bulk_modulus_GPa": 62.0}, "structure": {"cell": {"a": 4.815, "b": 6.652, "c": 4.904, "beta": 91.54}, "sites": [["Sr", "1a", 0, 0, 0], ["Ni", "1b", 0, 0.5, 0], ["Co", "2l", 0.5, 0.265, 0.5], ["F", "2m", 0.3735, 0, 0.7046], ["F", "2n", 0.3181, 0.5, 0.7177], ["F", "4o", 0.1829, 0.2856, 0.229]], "relaxed_in": "r²SCAN+U (U = 2.4 eV on Ni and 2.3 eV on Co)", "starting_structure": "a calculated one from the Alexandria database"}, "ground_state": {"method": "r²SCAN+U", "program": "dft", "energy_above_hull_meV_per_atom": 75, "band_gap_eV": 4.0, "magnetic_order": "antiferromagnetic"}, "notes_on_the_results": {"notes": ["With 2% less and more volume (steps of 0.02 in ln V), and the shape and atoms relaxed, in the same magnetic order, the pressure changes by +1.21 and −1.27 GPa, which is a bulk modulus of 62.0 GPa. Each 1% of volume changes a by 0.58%, b by 0.11% and c by 0.31%, and the angles too.", "The r²SCAN+U gap changes by −16 meV when squeezed and by +17 meV when stretched, so dE/d ln V is 0.82 eV and dE/dP is −13.2 meV per GPa.", "The gap stays direct, so the least direct gap has nearly the same slope.", "The integral of the spin density's size, which is 0.65 μB per atom, changes by −0.03% when squeezed and by +0.04% when stretched, so d ln m/d ln V is 0.02.", "A slope of under 1 eV in the volume is within the method's error, so even its sign is unsure."]}, "run_times": {"this_property": ["r²SCAN+U relaxation in a fixed cell, 9 runs (24 atoms, 120 k-points, spin-polarised): from 49 s to 2.1 min (both of those: 4 steps) on 16 vCPUs, summing to 12 min.", "r²SCAN+U single point with band energies, 3 runs (24 atoms, 120 k-points, spin-polarised): from 34 s (bands at 41 k-points) to 43 s (bands at 42 k-points) on 16 vCPUs (AMD EPYC), summing to 2.0 min.", "Together these used 3.7 vCPU-hours."]}}